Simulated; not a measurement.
{"formula": "Ni2PdGe4", "space_group": "R-3m", "property": "Bader charges", "method": {"name": "r²SCAN, with Bader's analysis of the density", "program": "our DFT code", "known_error": "In our tests on over 100 crystals, our DFT code's and VASP's mean charges of an element differed by 0.01 e in the median, and by about 0.3 e at most, in perchlorates, where our DFT code's match a calculation with all the electrons."}, "notes": ["Sites are numbered by element in the order of the structure's list, and are given only where an element's atoms differ by 0.05 e or more.", "A Bader charge is not an oxidation state: in a salt it's usually smaller, and in an alloy it also counts how the atoms share the space.", "Our own script averages the atoms' charges, and gives any maximum of the density on a bond between two like atoms of a non-metal or metalloid to those atoms.", "Electrons between the atoms, as in an electride, count as an atom's unless the density has a maximum there."], "values": {"mean_charges_e": {"Ni": -0.3, "Pd": -0.38, "Ge": 0.24}, "charges_of_unlike_sites_e": {"Ge1": 0.2, "Ge2": 0.29}, "mean_basin_volumes_Å3": {"Ni": 12.3, "Pd": 18.1, "Ge": 15.9}}, "structure": {"cell": {"a": 3.808, "c": 25.396}, "sites": [["Ni", "6c", 0, 0, 0.1013], ["Pd", "3a", 0, 0, 0], ["Ge", "6c", 0, 0, 0.1976], ["Ge", "6c", 0, 0, 0.389]], "relaxed_in": "r²SCAN", "starting_structure": "a calculated one from the Alexandria database"}, "ground_state": {"method": "r²SCAN", "program": "our DFT code", "energy_above_hull_meV_per_atom": 46, "magnetic_order": "none"}, "run_times": {"this_property": ["Our DFT code, r²SCAN single point with Bader charges (7 atoms, 968 k-points): 23 s on 4 vCPUs (AMD EPYC)."]}}